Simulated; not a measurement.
{"property": "core-level binding energies and their shifts (XPS)", "surface": "hydroxylated α-Al₂O₃(0001), with 15.3 bridging OH per nm²", "species": "F2 (fluorine), after a reaction on the surface. It is split into F (bonded to the surface's O) and HF (with H from the slab, with no bond to the surface). Within the adsorbate 1 F–F bond opened. Within the slab 1 O–H bond opened.", "structure_from": "r²SCAN+rVV10 in our DFT code relaxed it, after a search with a learned potential. That search was for the whole adsorbate and met this product on the way, so other products may lie lower, and the barrier to it wasn't calculated. In that functional it lies at -2.36 eV from the clean slab and the free adsorbate.", "series": ["Core levels of the products of the adsorption of the halogens on hydroxylated α-Al₂O₃(0001), with 15.3 bridging OH per nm², changing the halogen", "Core levels of the products of the adsorption of fluorinating gases on hydroxylated α-Al₂O₃(0001), with 15.3 bridging OH per nm², changing the gas", "Core levels of the products of the adsorption of F2 on hydroxylated crystalline oxides, changing the oxide", "Core levels of the products of the adsorption of F2 on the metals, nitrides and oxides that meet in selective deposition, changing the surface", "Core levels of the products of the adsorption of F2 on α-Al₂O₃(0001), changing how the surface is ended"], "slab": "The slab was cut from the bulk crystal, with 4 Al–O₃–Al layers, of which the lowest is held. Each outer Al was replaced by three H. Its back is bare and relaxed. Here its cell has 49 Al, 84 O, 21 H and 2 F in all, on 1.37 nm², which makes 0.73 of the added species per nm².", "definition": "A binding energy is the energy that takes one electron out of that atom's core shell, with the other electrons relaxed and the nuclei held, as in the main line of an X-ray photoelectron spectrum (XPS). It counts from the clean face's vacuum level, with the substrate's own lines held where they are on the clean face, as spectra are aligned in practice. A measured spectrum counts from the sample's Fermi level, and so lies several eV lower, so it's the distances between the lines here, the substrate's included, that compare with one. A shift is this line less the other, so that a positive one is a higher binding energy. Its initial-state part is the change in the depth of the shell's Kohn–Sham level without a hole, and its final-state part is the rest, which is negative where the hole is better screened. Satellites, multiplets and vibrations are left out.", "method": "Plane-wave PAW DFT in VASP 6.6.1, in r²SCAN, HSE06 and PBEsol, all on that one structure, with a cutoff of 450 eV, real-space projectors, Gaussian smearing of 0.05 eV, the Γ point, and the Coulomb kernel cut off across the vacuum. The PAW files are Al_GW, O, H and F. Each energy is the difference of two self-consistent total energies, with and without the hole (ΔSCF). The hole is spherical and has no spin, and the rest of the core is frozen. The runs have no spin. The electron leaves the slab. Our own classical correction turns the thin slab, with a hole in every cell, into a thick solid with one hole. It treats the hole as a charge in a layered dielectric (after Komsa and Pasquarello, Phys. Rev. Lett. 110, 095505, 2013), whose permittivity is the slab's own answer to a field in r²SCAN. With a hole the bands' fillings are held, with few or no empty bands, so VASP's warnings of too few bands and of their order are expected. The energy is minimised until a step gains under 3 meV, or for at most 16 steps (twice, if those still gain over 30), in PBEsol from the ground state's orbitals, and then in each other functional from the last one's. That aims at the state which grows out of the ground state, though where the hole pulls an empty level down, electrons can drift into it. Charges are Bader's, from critic2, and count the hole's own. They're only a rough guide to a shift, since a hole makes its atom's basin swell, and the border between two atoms of one element moves easily. So a species' gain of Bader electrons overstates what the hole draws from the slab, most of all where its atom is bonded to the surface. A bond here is a distance within about 0.4 Å of the sum of two covalent radii.", "scale": "The calculation gives only differences, so each functional is made to match one measured line of each element, which no shift depends on: F 1s at 694.31 eV in HF gas (as given by Beach, 1985); O 1s at 539.9 eV in H2O gas (as given by Ozaki et al., 2016); Al 2p3/2 at 72.7 eV from the Fermi level in aluminium (as given by Preobrajenski et al., 2021), with HSE06 made to match r²SCAN on AlCl3 gas instead. ", "known_errors": "Our lab check was on OH, water and small molecules on oxides, half of them on TiO₂. r²SCAN missed 14 measured shifts between two lines of one element in one sample by 0.30 eV on average, or 11% of their mean size (HSE06 by 0.31 eV and PBEsol by 0.29 eV), and by 1.1 at most, and had the right sign in 14 of the 14 of 0.2 eV or more. It missed 4 distances between lines of unlike elements by 0.34 eV on average, or 0.16% (HSE06 by 0.26 eV and PBEsol by 0.53 eV), and by 0.5 at most. That met our own marks. It had no case like this one, with such a species on this sort of substrate, so these values' errors may be larger. The scale of Al is set in a metallic crystal, and carries over to other materials less well. On such scales r²SCAN's binding energies of gases were off from measurements by -0.1 to +0.1 eV for Sn, -1.2 to -0.3 eV for Ti, -1.1 to -0.3 eV for Cr, +0.3 to +0.4 eV for Fe and +0.2 to +0.9 eV for Co (at most 0.3%), and no other element was tested. A distance between such a line and another element's has that error too, and shifts between like compounds should be surer. On the molecules by which we chose the PAW files, r²SCAN's shifts differed on average from those of all-electron PySCF, whose whole core relaxes, by 0.03 eV for F (3%; 8 molecules; 0.01 eV in the final-state part alone), 0.03 eV for O (2%; 8 molecules; 0.05 eV in the final-state part alone) and 0.15 eV for Al (6%; 6 molecules; 0.09 eV in the final-state part alone). In tests on a few insulators and semiconductors, a line moved by 0.03 eV on average and 0.16 at most with the holes twice as far apart, at the same coverage (21 holes, in PBEsol); by 0.03 eV on average and 0.10 at most with a thicker slab (9 holes, in PBEsol); by 0.01 eV on average and 0.08 at most with a finer k-mesh (15 holes, in PBEsol); by 0.03 eV on average and 0.13 at most with a cutoff of 600 eV and exact projectors (9 holes, in r²SCAN). Between our thin slabs of one compound, the distance of the substrate's own lines from each other varies by up to about 0.4 eV (0.7 in SrTiO₃). No shift of a surface species from a free molecule was checked against measurements, and such a one also has the error of the face's vacuum level. The lines are for this coverage, and include the field of the species in the other cells. In three PBEsol tests outside metals, a quarter of the coverage moved a line by 0.14 to 0.37 eV, or 14 to 27% of the species' change to the vacuum level. A line also depends on its structure: bonds 0.02 Å shorter moved one molecule's Hf 4f by 0.22 eV.", "substrate": {"about": "Its own lines are of a hole on one atom near the clean slab's middle, which is only 4 Å under its outermost atoms, moved by their initial-state shifts to the mean of that element's atoms there.", "binding_energy_eV": {"Al 2p3/2": {"r²SCAN": 77.52, "HSE06": 77.42, "PBEsol": 77.28}, "O 1s": {"r²SCAN": 534.24, "HSE06": 534.16, "PBEsol": 534.34}}, "standard_deviation_of_those_atoms'_levels_in_r²SCAN_eV": {"Al": 0.13, "O": 0.04}, "electronic_permittivity_in_the_slab's_middle_in_r²SCAN": 3.2, "change_of_the_vacuum_level_from_the_clean_face's_in_r²SCAN_eV": 0.78}, "lines": [{"line": "F 1s", "atom": "F1", "which_is": "F, bonded to O of the surface", "atoms_like_it_with_itself": 1, "bond_lengths_ang": {"surface O": [1.45]}, "height_over_the_clean_face's_outermost_heavy_atom_ang": 1.3, "binding_energy_eV": {"r²SCAN": null, "HSE06": null, "PBEsol": null}}, {"line": "F 1s", "atom": "F2", "which_is": "F in HF (which has no bond to the surface), bonded to H", "atoms_like_it_with_itself": 1, "bond_lengths_ang": {"H": [1.01]}, "hydrogen_bonds": ["accepted from O, 1.99 Å from the H", "accepted from O, 1.95 Å from the H", "donated to O, 1.40 Å from the H"], "height_over_the_clean_face's_outermost_heavy_atom_ang": 2.1, "binding_energy_eV": {"r²SCAN": 689.73, "HSE06": 689.66, "PBEsol": 689.71}, "shifts": [{"from": "free F2's F bonded to F", "eV": {"r²SCAN": -7.02, "HSE06": -7.08, "PBEsol": -7.13}, "initial-state_part_in_r²SCAN_eV": -5.31, "final-state_part_in_r²SCAN_eV": -1.71}], "in_r²SCAN": {"bader_charge_without_and_with_the_hole_e": [-0.82, 0.01], "species'_gain_of_bader_electrons_with_the_hole": 0.18, "correction_for_the_hole's_images_already_included_eV": 2.42}}, {"line": "O 1s", "atom": "O3", "which_is": "surface O bonded to 2 Al, and to F of the species", "atoms_like_it_with_itself": 1, "bond_lengths_ang": {"Al": [1.87, 2.0], "species F": [1.45]}, "hydrogen_bonds": ["accepted from O, 2.03 Å from the H"], "height_over_the_clean_face's_outermost_heavy_atom_ang": -0.1, "binding_energy_eV": {"r²SCAN": null, "HSE06": null, "PBEsol": null}}], "agreement_of_the_functionals": {"shifts_whose_sign_they_agree_on": 1, "shifts_whose_sign_they_disagree_on": 0, "their_mean_span": "0.11 eV, or 2% of the shifts' mean size"}, "clean_face's_top_atoms'_binding_energies_in_r²SCAN_eV": ["O bonded to H and 2 Al, 0.0 Å deep: 535.89", "O bonded to 4 Al, 2.2 Å deep: 534.48"], "structure": {"about": "In Å, with z along the outward normal. The atoms with lines are numbered, and the rest of the species and the slab's nearest atoms follow.", "cell_ang": [[12.576, 0.0, 0.0], [-6.288, 10.891, 0.0], [0.0, 0.0, 19.0]], "atoms": ["F1 0.00 0.00 0.00", "F2 -2.93 2.00 0.83", "O3 0.00 -0.40 -1.40", "H -2.40 1.78 -0.01", "O -1.88 1.69 -1.30", "Al -1.57 0.15 -2.24", "H -1.11 2.30 -1.32", "H -4.32 1.48 -0.44", "H -3.39 3.47 -0.43", "Al 1.21 0.68 -2.56", "H -0.29 -2.40 -1.24", "H 1.13 1.80 -0.49", "O -4.48 1.26 -1.36", "O -1.23 -1.29 -3.45", "O -0.41 1.10 -3.46", "H -2.27 -1.19 -0.45", "O 2.54 0.14 -1.33", "O -3.57 3.70 -1.35", "O 1.57 -0.93 -3.46", "O 0.90 2.12 -1.36", "O -2.65 -0.95 -1.30", "Al -3.34 2.24 -2.55", "O 1.82 -2.52 -1.33", "O -1.05 -3.00 -1.29", "Al 2.95 -1.39 -2.20", "H -0.74 4.56 -0.44", "O -0.89 4.35 -1.36", "Al 0.28 -1.94 -4.32"]}, "run_times": ["the ground state of a slab in VASP, in PBEsol and then r²SCAN and then HSE06, with its answer to a field (156 atoms): 2,134 s on 16 vCPUs (AMD EPYC).", "a core hole of a slab in VASP, in PBEsol and then r²SCAN and then HSE06, 3 runs (156 atoms): 1,064 to 1,320 s each on 16 vCPUs (AMD EPYC)."]}